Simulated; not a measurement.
{"formula": "LaFe6Al6", "space_group": "Immm", "property": "plasma frequency and Fermi velocity", "method": {"name": "r²SCAN", "program": "The DFT code and BoltzTraP2 26.3.1", "known_error": "In our tests on 28 metals, its plasma frequencies missed the measured ones by 13% in the median and were mostly too high, most of all in the magnets Fe and FeSn, at 1.7 and 2.6 times the measured."}, "notes": ["BoltzTraP2 interpolated the bands from 1245 irreducible k-points. The sums over the Fermi surface are at 300 K, without spin–orbit coupling. The plasma frequency is Drude's, unscreened. All electrons are taken to have one mean free path λ, which isn't calculated. Correlations that make electrons heavier are left out.", "These are the figures of the magnetic order that is given, and can change much with that order.", "The remaining notes are on the crystal's structure and ground state.", "r²SCAN puts the magnetic metals Cr, Fe and Co too low in energy beside many of their compounds, so one that has been made can seem unstable, most of all where that element is among its competing phases.", "r²SCAN can give a metal moments that are too large, or that the real one lacks, and can choose the wrong order."], "caution": "The crystal's structure or ground state is in some doubt; see the notes after the results.", "structure": {"cell": {"a": 4.988, "b": 8.778, "c": 8.775}, "sites": [["La", "2a", 0, 0, 0], ["Fe", "4h", 0, 0.2596, 0.5], ["Fe", "8k", 0.25, 0.25, 0.25], ["Al", "4g", 0, 0.3419, 0], ["Al", "4i", 0, 0, 0.3506], ["Al", "4j", 0.5, 0, 0.2075]], "relaxed_in": "r²SCAN", "starting_structure": "a calculated one from the Alexandria database"}, "values": {"plasma_frequency_eV": 3.05, "rms_fermi_velocity_1e5_m_per_s": 3.36, "resistivity_times_mean_free_path_1e-16_ohm_m2": 20.7, "lowest_plasma_frequency_eV": 2.48, "highest_plasma_frequency_eV": 3.93, "resistivity_times_mean_free_path_along_best_axis_1e-16_ohm_m2": 14.0, "resistivity_times_mean_free_path_along_worst_axis_1e-16_ohm_m2": 28.2, "spin_polarisation_of_current_percent": 48}, "ground_state": {"method": "r²SCAN", "program": "dft", "energy_above_hull_meV_per_atom": 53, "magnetic_order": "ferromagnetic", "kind_of_order_is_decided_in_this_method": false}, "notes_on_the_results": {"notes": ["The plasma frequency is 3.93 eV along b, 2.51 along c and 2.48 along a, with a root mean square of 3.05.", "The resistivity times λ is 14.0 × 10⁻¹⁶ Ω m² along b, 26.3 along a and 28.2 along c, with a harmonic mean of 20.7.", "The mean plasma frequency is 2.62 eV for the majority spin and 1.56 eV for the minority spin, which add in squares. In these sums the two spins have 0.21 and 0.26 states per eV and atom, with root-mean-square velocities of 4.33 and 2.31 × 10⁵ m/s. With one relaxation time, the current's spin polarisation is 48%, in favour of the majority spin.", "The remaining notes are on the crystal's structure and ground state.", "The magnetic order is undecided, since the lowest states are too close to rank with confidence."]}, "run_times": {"this_property": ["r²SCAN single point with band energies, 9 runs (13 atoms, 576 k-points, spin-polarised): from 21 s (bands at 200 k-points) to 52 s (bands at 320 k-points) on 16 vCPUs (AMD EPYC), summing to 6.0 min.", "BoltzTraP2, band interpolation and Boltzmann transport, 4 runs (13 atoms, 15 bands): from 5 s (72 irreducible k-points) to 13 s (1,245 irreducible k-points) on 4 vCPUs (AMD EPYC), summing to 32 s.", "Together these used 97 vCPU-minutes."]}}